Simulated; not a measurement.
{"formula": "Y5MgIn6", "space_group": "Immm", "property": "electric field gradients and quadrupole couplings", "method": {"name": "r²SCAN", "program": "dft", "known_error": "In our tests on 74 crystals, 83 quadrupole couplings of various elements lay typically 10% from the measured ones, and within 25% four times in five, though small ones can be far off."}, "notes": ["The gradients are for atoms at rest. Vzz is the tensor's principal value of largest size. A coupling is the size of eQVzz/h, for the isotope's tabulated quadrupole moment Q (Stone, IAEA, INDC(NDS)-0833, 2021). A site's number counts its element's sites in the structure's order.", "Spin–orbit coupling is left out, which can move the gradients at and beside In. In our tests it moved some heavy elements' by next to nothing, and Bi's in Bi₂Se₃ by over half."], "caution": "Some of these results are doubtful; see the notes after them.", "structure": {"cell": {"a": 4.822, "b": 8.785, "c": 14.612}, "sites": [["Y", "2a", 0, 0, 0], ["Y", "4i", 0, 0, 0.3449], ["Y", "4j", 0.5, 0, 0.169], ["Mg", "2d", 0.5, 0, 0.5], ["In", "4h", 0, 0.2511, 0.5], ["In", "8l", 0, 0.2496, 0.1677]], "relaxed_in": "r²SCAN", "starting_structure": "a calculated one from the Alexandria database"}, "values": {"sites": {"Y1": {"Vzz_1e21_V_per_m2": -2.23, "asymmetry": 0.81}, "Y2": {"Vzz_1e21_V_per_m2": 0.16, "asymmetry": 0.14}, "Y3": {"Vzz_1e21_V_per_m2": -0.87, "asymmetry": 0.71}, "Mg": {"Vzz_1e21_V_per_m2": -1.0, "asymmetry": 0.45, "isotope": "25Mg", "quadrupole_coupling_size_MHz": 4.8, "highest_NQR_line_MHz": 1.39}, "In1": {"Vzz_1e21_V_per_m2": -11.2, "asymmetry": 0.76, "Vzz_axis": "along b", "isotope": "115In", "quadrupole_coupling_size_MHz": 209, "highest_NQR_line_MHz": 33.1}, "In2": {"Vzz_1e21_V_per_m2": -12.8, "asymmetry": 0.44, "Vzz_axis": "at 36° to its shortest bond (to Y)", "isotope": "115In", "quadrupole_coupling_size_MHz": 239, "highest_NQR_line_MHz": 39.2}}}, "ground_state": {"method": "r²SCAN", "program": "dft", "energy_above_hull_meV_per_atom": 51, "magnetic_order": "none"}, "notes_on_the_results": {"notes": ["By Löwdin's projections, In1's p orbital along the axis of Vzz holds 0.97 electrons, and the two across it 0.75 each on average; In2's p orbital along the axis of Vzz holds 0.94 electrons, and the two across it 0.73 each on average. These counts move charge from anions to cations, so they compare only between sites with like neighbours, and to about 0.03 electron. In our tests such counts followed large changes of a gradient, but not always those of about 10%.", "At Y1, Y2, Y3 and Mg, a coarser mesh of k-points may change the gradient by up to a quarter, or by 0.04 × 10²¹ V/m² where it is small.", "Where the asymmetry is near 1, Vzz's sign and axis say little.", "The remaining notes are on the crystal's structure and ground state.", "The crystal's relaxation began in space group C2/m with 12 atoms in the primitive cell, and ended within 0.03 Å of the higher symmetry of space group Immm."]}, "run_times": {"this_property": ["r²SCAN single point with electric field gradients, 2 runs (12 atoms): 15 s (704 k-points) and 17 s (288 k-points) on 16 vCPUs.", "r²SCAN single point (12 atoms, 320 k-points): 15 s on 16 vCPUs (AMD EPYC).", "Together these used 13 vCPU-minutes."]}}